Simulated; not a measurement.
{"formula": "CsPbI3", "space_group": "Pnma", "property": "an insulator's quasiparticle gap, as photoemission measures it", "method": {"name": "G₀W₀, starting from the crystal as relaxed in r²SCAN+rVV10", "program": "dft", "settings": {"start": "PBE"}, "as_run": ["G₀W₀ from PBE, by the DFT code, on the structure that r²SCAN+rVV10 relaxed in the DFT code, with the screening's full dependence on frequency and without spin–orbit coupling or phonons."], "by_quantity": ["band gap, least direct gap: G₀W₀ from PBE"], "in_general": "One step of many-body perturbation theory corrects a starting functional's band edges for screened exchange and correlation. Excitons, phonons and spin–orbit coupling, which usually lower absorption edges, are left out. Started from r²SCAN it averaged 0.1 eV above 24 simple solids' measured gaps, and started from HSE06 0.3, scattering by 0.2. From r²SCAN, shallow filled d levels left gaps too narrow, by 1.4 eV in CuCl and 0.5 in ZnO, probably partly because our basis is incomplete. The DFT code calculates the quasiparticle levels. Our own scripts extrapolate them in plane waves and k-points, interpolate the corrections onto the crystal's denser bands, and for heavy atoms may estimate spin–orbit coupling from its effect in r²SCAN.", "caveats": ["One step of GW depends on its start. From PBE it usually leaves gaps too narrow, most with shallow filled d levels, or where it more than doubles PBE's gap.", "Two forms have this group. This is the yellow one, and the black perovskite is calculated apart."]}, "notes": ["G₀W₀ from PBE, by the DFT code, on the structure that r²SCAN+rVV10 relaxed in the DFT code, with the screening's full dependence on frequency and without spin–orbit coupling or phonons."], "values": {"band_gap_by_G₀W₀_from_PBE_in_eV": 3.75, "least_direct_gap_by_G₀W₀_from_PBE_in_eV": 3.81, "excess_of_the_least_direct_gap_over_the_band_gap_by_G₀W₀_from_PBE_in_eV": 0.05}, "structure": {"cell": {"a": 10.448, "b": 4.789, "c": 17.746}, "sites": [["Cs", "4c", 0.0836, 0.25, 0.1715], ["Pb", "4c", 0.3396, 0.25, 0.9391], ["I", "4c", 0.1999, 0.25, 0.7862], ["I", "4c", 0.3385, 0.25, 0.5022], ["I", "4c", 0.4669, 0.25, 0.1142]], "relaxed_in": "r²SCAN+rVV10", "starting_structure": "a measured one from the Crystallography Open Database"}, "notes_on_the_results": {"notes": ["Band gap by G₀W₀: 3.75 eV, indirect, from a point near k = (0, 0.17, 0) to the zone-boundary point k = (0.5, 0, 0). The least direct gap is 3.81 eV, at a point near k = (0.39, 0, 0). Other k-points, in another valley or along a flat band, lie so near an edge in energy that whether the gap is direct is too close to tell. Taken at face value, the valence band is 0.04 eV lower at a point near k = (0.27, 0, 0) than at a point near k = (0, 0.17, 0). Here k is in the reciprocal axes of the conventional cell.", "In PBE, G₀W₀'s two edge states lie 2.49 eV apart. With bare exact exchange in place of PBE's exchange and correlation they would lie 8.2 eV apart, so screening takes back 4.4 eV. The quasiparticles' weights Z are 0.77 at the top and 0.80 at the bottom.", "Convergence: 20 k-points, with the screening and the empty bands cut off at 100 eV, give an unconverged 3.62 eV. Extrapolating the mesh, from 8 and 20 points, changes that by 0.00 eV. Extrapolating the basis, by runs with harder PAW files and cutoffs of up to 260 eV on a coarser mesh, and by a remainder that is fitted to higher cutoffs in small cells, changes it by +0.14 eV. The numerical error is about ±0.06 eV, mostly from the basis.", "Spin–orbit coupling narrows r²SCAN's gap by 0.70 eV."], "on_the_method": {"caveats": ["The numerical error is about ±0.06 eV, mostly from the basis."], "uncertainty_of_the_calculation": {"band gap": "0.06 eV"}}}, "run_times": {"this_calculation": ["G₀W₀@PBE quasiparticle energies with their ground state, 3 runs (20 atoms): from 4.0 min (2 k-points, 2,164 bands, 100 eV screening cutoff) to 30 min (4 k-points, 2,164 bands, 100 eV screening cutoff) on 16 vCPUs, summing to 43 min.", "G₀W₀@PBE quasiparticle energies with their ground state, 4 runs (20 atoms): from 10 min (8 k-points, 2,164 bands, 100 eV screening cutoff) to 84 min (2 k-points, 8,617 bands, 260 eV screening cutoff) on 60 vCPUs (AMD EPYC), summing to 2.9 h.", "r²SCAN+rVV10 single point with band energies (20 atoms, 12 k-points, bands at 2 k-points): 23 s on 4 vCPUs (AMD EPYC).", "r²SCAN+rVV10 single point with band energies (20 atoms, 12 k-points, bands at 8 k-points): 17 s on 16 vCPUs (Intel Xeon).", "r²SCAN single point (20 atoms, 12 k-points): 16 s on 4 vCPUs (AMD EPYC).", "r²SCAN single point (20 atoms, 48 k-points): 11 s on 16 vCPUs (AMD EPYC).", "r²SCAN single point with band energies, 3 runs (20 atoms, 12 k-points): from 9 s (bands at 14 k-points) to 35 s (bands at 24 k-points) on 16 vCPUs, summing to 71 s.", "r²SCAN single point with band energies (20 atoms, 12 k-points, bands at 4 k-points): 20 s on 4 vCPUs (AMD EPYC).", "r²SCAN+SOC single point with band energies (20 atoms, 12 k-points, with a search for the band edges over many further k-points): 72 s on 16 vCPUs (Intel Xeon).", "Together these used 184 vCPU-hours."]}}